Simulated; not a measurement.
{"formula": "CrW2Se4S2", "space_group": "Pc", "property": "orbital make-up of the electronic states", "method": {"name": "r²SCAN+rVV10, with Löwdin's projections of the states", "program": "our DFT code", "known_error": "In our tests on 61 crystals, our DFT code and VASP agreed within 0.05 eV on a centre and 1 point on a share nine times in ten, but another choice of orbitals often changes a share by 10 to 60% of itself, and typically moves a centre by 0.1 eV, or by 0.3 for an early metal's d and 0.7 for a metal's p."}, "notes": ["Our DFT code projects the states on free atoms' orbitals, made orthogonal by Löwdin's method, and our own script averages over energy, so counts and shares are approximate.", "A shell's centre is the mean energy of the middle 80% of its filled states, over all its element's atoms, and its marks are the means around their 10% and 90% points. Its count includes its share of the bonds, so a formally empty shell has one too.", "Energies are from the Fermi level, and states are counted down to −17 eV. A shell may have gaps between its marks, so its centre is a mean and needn't be a level. Weight in a distant band can pull a mark far out, and the centre too.", "Densities of states are of both spins, and are converged to about 5%, except beside narrow peaks and in dips. Those at the Fermi level are averaged over about 0.1 eV, so beside a steep edge they take in its tail.", "The rest of the states lies in shells that aren't named, such as most elements' outer s, or in no orbital, as between the atoms. Most metals' empty p shells aren't projected on, so their neighbours' counts and shares take in part of that weight.", "These states are calculated without spin–orbit coupling, which would split Se 4p and W 5d.", "The remaining notes are on the crystal's structure and ground state.", "Without a U, r²SCAN+rVV10 can turn an insulating sulfide or selenide with moments into a metal, as r²SCAN did GaV₄S₈ in our tests, though most such metals had no gap in HSE06 either.", "r²SCAN+rVV10 can give a metal moments that are too large, or that the real one lacks, and can choose the wrong order."], "values": {"filled_shells": {"Cr 3d": {"electrons_per_atom": 4.9, "centre_eV": -2.64, "lower_mark_eV": -6.4, "upper_mark_eV": -0.8}, "W 5d": {"electrons_per_atom": 5.0, "centre_eV": -2.97, "lower_mark_eV": null, "upper_mark_eV": -0.6}, "Se 4p": {"electrons_per_atom": 4.2, "centre_eV": -3.51, "lower_mark_eV": -6.0, "upper_mark_eV": -1.2}, "S 3p": {"electrons_per_atom": 4.4, "centre_eV": -3.32, "lower_mark_eV": -5.5, "upper_mark_eV": -1.2}}, "states_at_the_fermi_level_per_eV_per_atom": 0.22, "mean_states_per_eV_per_atom_in_ranges_from_the_fermi_level": {"−1.5 to 0 eV": 0.61, "−0.3 to 0 eV": 0.18, "0 to 0.3 eV": 0.21, "0 to 1.5 eV": 0.11}, "shares_at_the_fermi_level_percent": {"Cr 3d": 39, "S 3p": 26, "W 5d": 22, "Se 4p": 9, "the rest": 4}, "states_at_the_fermi_level_per_eV_per_atom_of_its_element": {"Cr 3d": 0.75, "W 5d": 0.22, "Se 4p": 0.043, "S 3p": 0.26}}, "structure": {"cell": {"a": 19.093, "b": 3.265, "c": 5.65, "beta": 95.67}, "sites": [["Cr", "2a", 0, 0.2468, 0], ["W", "2a", 0.326, 0.25, 0.7767], ["W", "2a", 0.672, 0.25, 0.5588], ["Se", "2a", 0.2377, 0.2499, 0.4138], ["Se", "2a", 0.4142, 0.25, 0.4727], ["Se", "2a", 0.5838, 0.25, 0.8627], ["Se", "2a", 0.7604, 0.2499, 0.9217], ["S", "2a", 0.0747, 0.2537, 0.6917], ["S", "2a", 0.9252, 0.2535, 0.6417]], "relaxed_in": "r²SCAN+rVV10", "starting_structure": "a calculated one from the Alexandria database"}, "ground_state": {"method": "r²SCAN+rVV10", "program": "our DFT code", "energy_above_hull_meV_per_atom": 111, "magnetic_order": "antiferromagnetic"}, "notes_on_the_results": {"notes": ["Part of W 5d lies far down, among the s bands, which pull its lower mark down to −8.0 eV, so that isn't given as a value.", "Within 1.5 eV of the Fermi level the density of states, per eV and atom and averaged over about 0.1 eV, is highest (1.14) at the lower end of that range. Unaveraged, it is under 0.002, as in a gap or a very light band, from about +0.77 to +1.37 eV.", "The remaining notes are on the crystal's structure and ground state.", "The crystal's structure is within 0.1 Å of space group R3m.", "The crystal's relaxation began in space group P3m1 with 9 atoms in the primitive cell, and didn't keep that symmetry.", "The ground state's Fermi level lies about 0.7 eV below a gap of about 0.6 eV, with 4 holes between them for every 36 atoms."]}, "run_times": {"this_property": ["Our DFT code, r²SCAN+rVV10 single point with density of states (36 atoms, 126 k-points, 480-point k-mesh for the density of states, spin-polarised): 26 min on 16 vCPUs (AMD EPYC)."]}}